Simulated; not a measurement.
{"formula": "AgInSnSe3", "space_group": "Cmcm", "property": "spin–orbit splittings at the band edges", "method": {"name": "r²SCAN with spin–orbit coupling", "program": "dft", "known_error": "In our tests on 11 semiconductors with no atom heavier than tellurium, r²SCAN's split-off energies were typically 5% under the measured ones (in Carrier and Wei, arXiv:cond-mat/0403409), while its gaps are usually too narrow, and its spin splittings have had only one test against measurement (Sakano et al., arXiv:1205.3005)."}, "notes": ["The bands, and so the gap, were made self-consistent with spin–orbit coupling, with no atom moved.", "The crystal has an inversion, which with time reversal keeps every level twofold, so no band's spins are split.", "Coordinates of k are in the reciprocal axes of the conventional cell.", "The remaining notes are on the crystal's structure and ground state.", "r²SCAN+rVV10 puts Cu's and Ag's filled d levels too high, so such a compound's gap is typically 0.6 to 1.1 eV too narrow, and can close."], "structure": {"cell": {"a": 3.923, "b": 13.795, "c": 10.978}, "sites": [["Ag", "4c", 0, 0.343, 0.25], ["In", "4a", 0, 0, 0], ["Sn", "4c", 0, 0.6805, 0.25], ["Se", "4c", 0, 0.0409, 0.25], ["Se", "8f", 0, 0.3643, 0.0191]], "relaxed_in": "r²SCAN+rVV10", "starting_structure": "a calculated one from the Open Quantum Materials Database"}, "values": {"r²SCAN_gap_without_the_coupling_eV": 0.79, "r²SCAN_gap_with_the_coupling_eV": 0.78, "valence_top_at": "near k = (0.06, 0, 0.25)", "conduction_bottom_at": "Γ", "valence_spin_splitting_meV": 0, "valence_spin_splitting_coefficient_α_eV_Å": 0, "conduction_spin_splitting_meV": 0, "conduction_spin_splitting_coefficient_α_eV_Å": 0}, "ground_state": {"method": "r²SCAN+rVV10", "program": "dft", "energy_above_hull_meV_per_atom": 44, "magnetic_order": "none"}, "notes_on_the_results": {"notes": ["Without the coupling, neither edge is a threefold level that lies clear of the other bands, so no split-off energy is given."]}, "run_times": {"this_property": ["r²SCAN single point, 2 runs (12 atoms): 11 s (48 k-points) and 19 s (144 k-points) on 4 vCPUs (AMD EPYC).", "r²SCAN single point with band energies (12 atoms, 96 k-points, bands at 100 k-points): 18 s on 16 vCPUs (AMD EPYC).", "r²SCAN single point with band energies, 3 runs (12 atoms, 96 k-points): from 19 s (bands at 15 k-points) to 24 s (bands at 34 k-points) on 4 vCPUs (AMD EPYC), summing to 63 s.", "r²SCAN+SOC single point with band energies (12 atoms, 81 k-points, with a search for the band edges over many further k-points): 20 s on 16 vCPUs (AMD EPYC).", "Together these used 16 vCPU-minutes."]}}